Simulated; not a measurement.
{"formula": "Li4SeO5", "space_group": "C2/c", "property": "point defect", "of": {"defect": "C on O's site", "site": ["O", "8f", 0.0889, 0.1785, 0.9265]}, "method": {"name": "r²SCAN supercell at one k-point, searched from several starting structures in PBEsol, corrected for its size, and set against HSE06's band edges", "program": "VASP 6.6.1, with our DFT code for the band edges and the permittivity, and pydefect 0.10.1 for the correction", "known_error": "Twenty-four acceptors' levels were 0.26 eV from measured ones on average, and mostly too deep; formation energies were 0.5 eV off for Schottky and Frenkel pairs, nearly all in halides, and a like calculation of neutral oxygen vacancies was 0.8 eV off."}, "notes": ["O₂ is taken as no richer than at 1000 K and 1 bar, and all else is at 0 K.", "The remaining notes are on the crystal's structure and ground state.", "The gap in r²SCAN is typically 20 to 30% too narrow, by our tests."], "caution": "Some of these results are doubtful; see the notes after them.", "values": {"host_band_gap_eV": 4.81, "stable_charges": [2, 1, 0], "further_charges_may_be_stable": true, "transition_levels": [{"charges": "+2/+1", "above_valence_band_eV": 0.99, "below_conduction_band_eV": 3.81}, {"charges": "+1/0", "above_valence_band_eV": 2.72, "below_conduction_band_eV": 2.09}], "formation_energy_with_fermi_level_at_valence_band_top_eV": {"+2": 3.22, "+1": 4.21, "0": 6.93}, "formation_energy_with_fermi_level_in_mid_gap_eV": 6.61, "growth_for_these_energies": {"favours_the_defect": "most", "chemical_potentials_from_elements_at_0_K_eV": {"C": -3.83, "O": -1.18}, "in_equilibrium_with": ["solid Li₂O from the Materials Project", "solid Li₂CO₃ from the Materials Project", "solid Li₂SeO₃ (structure by analogy)"]}, "unpaired_electrons": {"+2": 0, "+1": 1, "0": 0}, "capture_of_a_carrier": {"charge_before": 0, "captures": "hole", "zero_phonon_line_eV": 2.72, "relaxation_energy_eV": 1.32, "mean_phonon_energy_meV": 95, "huang_rhys_factor": 13.9, "classical_barrier_to_nonradiative_capture_eV": 0.37, "emission_peak_if_radiative_eV": 1.4, "emission_width_at_300_K_eV": 0.85}}, "structure": {"cell": {"a": 8.692, "b": 5.725, "c": 7.797, "beta": 98.22}, "sites": [["Li", "8f", 0.1063, 0.1717, 0.4432], ["Li", "8f", 0.1984, 0.3354, 0.1464], ["Se", "4e", 0, 0.6714, 0.25], ["O", "4e", 0, 0.3711, 0.25], ["O", "8f", 0.0889, 0.1785, 0.9265], ["O", "8f", 0.178, 0.3288, 0.6596]], "relaxed_in": "r²SCAN", "starting_structure": "a calculated one from the Materials Project"}, "ground_state": {"method": "r²SCAN", "program": "our DFT code", "energy_above_hull_meV_per_atom": 0, "magnetic_order": "none"}, "notes_on_the_results": {"notes": ["Charges from +2 to −2 were calculated, in a supercell of 80 atoms whose images lie 9.7 Å apart. There, at one mean-value k-point, away from Γ, VASP relaxed 19 defect structures with PBEsol, and then, with r²SCAN, the best at each charge that the defect held. A relaxation stops, often at its first step in the second functional, once it is predicted to gain under 4 meV more in the first or 8 meV in the second, and that gain is counted. One that runs out of steps may have up to 50 meV left. The size correction (after Kumagai and Oba) uses a static permittivity of 5.8 to 12.8 by axis. Of three sites it is on the one that is lowest at a charge of −2, by 0.04 and 0.81 eV in PBEsol. Its other charges were started only there, and on another site its levels may differ.", "Aligned by the mean electrostatic potential, HSE06's valence-band top lies 0.88 eV below r²SCAN's, and its conduction-band bottom 0.49 eV above r²SCAN's, whose gap is 3.44 eV with the supercell's settings. Unless it is said below, a deep level stays put while those edges move, so its depth changes by that edge's shift.", "At a charge of −2, it has 2 O at 1.31 Å and 1 Li at 1.97 Å, where O had 1 Se at 1.71 Å and 4 Li at 2.01 to 2.10 Å (of which 3 Li are now 3.68 to 4.93 Å away and 1 Se is now 2.88 Å away), and lies 2.6 Å off the site, and 2 O atoms have moved 0.8 to 1.1 Å off their sites. At a charge of −1, with one unpaired electron and 51% of the atoms' spin on one O and one Se, it has 2 O at 1.30 to 1.32 Å and 1 Li at 1.94 Å, where O had 1 Se at 1.71 Å and 4 Li at 2.01 to 2.10 Å (of which 3 Li are now 3.59 to 4.92 Å away and 1 Se is now 2.83 Å away), and lies 2.6 Å off the site, and one O atom has moved 1.1 Å off its site. At a charge of 0, it has 2 O at 1.31 Å and 1 Li at 1.93 Å, where O had 1 Se at 1.71 Å and 4 Li at 2.01 to 2.10 Å (of which 3 Li are now 3.43 to 4.84 Å away and 1 Se is now 2.75 Å away), and lies 2.5 Å off the site, and one O atom has moved 1.1 Å off its site. At a charge of +1, with one unpaired electron and 83% of the atoms' spin on one C and two O, it has 2 O at 1.24 Å and 1 Li at 2.13 Å, where O had 1 Se at 1.71 Å and 4 Li at 2.01 to 2.10 Å (of which 3 Li are now 3.80 to 5.13 Å away and 1 Se is now 3.01 Å away), and lies 2.8 Å off the site, and one O atom has moved 1.1 Å off its site. At a charge of +2, it has 1 O at 1.16 Å and 1 Li at 1.96 Å, where O had 1 Se at 1.71 Å and 4 Li at 2.01 to 2.10 Å (of which 3 Li are now 3.39 to 4.56 Å away and 1 Se is now 2.62 Å away), and lies 2.2 Å off the site, and one Li atom has moved 1.1 Å off its site.", "At a charge of 0 the defect can capture a hole from the valence-band top, which frees 2.72 eV. The atoms then move, by 2.2 amu^½ Å in mass-weighted distance, and give 1.32 eV to phonons, so the emission peaks at 1.40 eV. Of that relaxation, 0.37 eV is the correction for the cell's size, mostly for the ions' polarisation beyond it. The motion and its forces are only those within the cell. By the forces that set off that motion, the phonons' mean energy is 95 meV, and so the Huang–Rhys factor is 14. That makes the band 0.83 eV wide at half its height in the cold, and 0.85 eV at 300 K. The two states' parabolas cross 0.37 eV up, which is the classical barrier to capture without light. Any error in HSE06's gap passes into these energies. Stiff modes rule the phonons' mean energy, so the Huang–Rhys factor is a lower bound. The hole is taken from its band's edge, though by this method it first traps itself in this crystal, by 0.94 eV, which would lower the zero-phonon line by as much. In our tests in GaN, this method's emission peaks were 0.15 to 0.9 eV too low.", "At a charge of −1, but for the move of the conduction-band bottom to HSE06's, electrons are bound hardly more deeply than in the perfect crystal, if at all, and may lie on the host. So that charge isn't counted. Whether a charge more negative than 0 is stable isn't known, since that turns on an energy that this method can't give.", "These numbers aren't settled, and are only for information. With the Fermi level at the valence-band top, the formation energy came out at 11.07 eV at a charge of −1 and 15.21 eV at −2. Counted from the valence-band top, the runs put the level (0/−1) at 4.14 eV and the level (−1/−2) at 4.14 eV.", "By this method, the last hole at a charge of +2 is bound hardly more deeply, if at all, than one that traps itself in the perfect crystal, which gains 0.94 eV with its self-interaction avoided. So it may belong or pass to the host, and that charge may not be stable. At a charge of −2, −1, 0, +1 and +2 it has moved so far that it is really an interstitial beside a vacancy. Only the nearest neighbours are listed, so longer bonds may be left out. HSE06 often makes so wide a gap too narrow, by a few tenths of an eV or, in the widest, by over 2 eV, so levels may lie further from one edge or both than is given, and one just inside the true gap may be missed. The edges' error also passes into the formation energies of charged states, and of those with a shallow or localised carrier.", "The remaining notes are on the crystal's structure and ground state.", "Learned potentials relaxed some other structures of this formula and put them higher, and DFT didn't calculate them, so one may still be lower."]}, "run_times": {"this_property": ["Our DFT code, r²SCAN single point (20 atoms, 48 k-points): 14 s on 4 vCPUs (Intel Xeon Platinum 8175M).", "Our DFT code, HSE06 single point with band energies (20 atoms, 30 k-points, bands at 2 k-points): 23 s on 16 vCPUs (AMD EPYC).", "Our DFT code, r²SCAN single point with band energies (20 atoms, 108 k-points, bands at 4 k-points): 7 s on 4 vCPUs (AMD EPYC).", "Our DFT code, r²SCAN DFPT Γ-point phonons, permittivity and Born charges with their ground state (20 atoms, 48 k-points, further k-points of its own for the field's response): 25 s on 16 vCPUs (AMD EPYC).", "pydefect, finite-size charge corrections, 21 runs: 2 to 3 s each on 4 vCPUs (AMD EPYC), summing to 50 s.", "Its runs, timed or not, include those on the perfect crystal, and any on an element, but not those behind its hull of competing phases."]}}